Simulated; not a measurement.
{"formula": "NiAuO2", "space_group": "P6_3/mmc", "property": "plasma frequency and Fermi velocity", "method": {"name": "r²SCAN+U (U = 2.4 eV on Ni)", "program": "The DFT code and BoltzTraP2 26.3.1", "known_error": "In our tests on 28 metals, its plasma frequencies missed the measured ones by 13% in the median and were mostly too high, most of all in the magnets Fe and FeSn, at 1.7 and 2.6 times the measured."}, "notes": ["BoltzTraP2 interpolated the bands from 208 irreducible k-points. The sums over the Fermi surface are at 300 K, without spin–orbit coupling. The plasma frequency is Drude's, unscreened. All electrons are taken to have one mean free path λ, which isn't calculated. Correlations that make electrons heavier are left out.", "These figures depend on the U, and this method can leave a real Mott insulator metallic.", "These are the figures of the magnetic order that is given, and can change much with that order.", "The remaining notes are on the crystal's structure and ground state.", "r²SCAN+U can choose the wrong magnetic order, or give one to a crystal that really has none."], "caution": "The crystal's structure or ground state is in some doubt; see the notes after the results.", "structure": {"cell": {"a": 2.981, "c": 12.027}, "sites": [["Ni", "2a", 0, 0, 0], ["Au", "2c", "1/3", "2/3", 0.25], ["O", "4f", "1/3", "2/3", 0.0837]], "relaxed_in": "r²SCAN+U (U = 2.4 eV on Ni)", "starting_structure": "a calculated one from the Materials Project"}, "values": {"plasma_frequency_eV": 4.11, "rms_fermi_velocity_1e5_m_per_s": 3.8, "resistivity_times_mean_free_path_1e-16_ohm_m2": 12.6, "lowest_plasma_frequency_eV": 3.74, "highest_plasma_frequency_eV": 4.28, "resistivity_times_mean_free_path_along_best_axis_1e-16_ohm_m2": 12.0, "resistivity_times_mean_free_path_along_worst_axis_1e-16_ohm_m2": 13.9, "spin_polarisation_of_current_percent": 65}, "ground_state": {"method": "r²SCAN+U", "program": "dft", "energy_above_hull_meV_per_atom": 0, "magnetic_order": "ferromagnetic"}, "notes_on_the_results": {"notes": ["The plasma frequency is 4.28 eV in the ab plane and 3.74 along c, with a root mean square of 4.11.", "The resistivity times λ is 12.0 × 10⁻¹⁶ Ω m² in the ab plane and 13.9 along c, with a harmonic mean of 12.6.", "The mean plasma frequency is 3.74 eV for the majority spin and 1.71 eV for the minority spin, which add in squares. In these sums the two spins have 0.34 and 0.18 states per eV and atom, with root-mean-square velocities of 4.26 and 2.71 × 10⁵ m/s. With one relaxation time, the current's spin polarisation is 65%, in favour of the majority spin.", "The remaining notes are on the crystal's structure and ground state.", "The crystal comes out as a metal with its U, which suits insulators: a U favours moments, and an order of charges or orbitals that would open a gap can be missed."]}, "run_times": {"this_property": ["r²SCAN+U single point with band energies, 3 runs (8 atoms, 1,200 k-points, spin-polarised): from 16 s (bands at 208 k-points) to 23 s (bands at 320 k-points) on 16 vCPUs (AMD EPYC), summing to 56 s.", "BoltzTraP2, band interpolation and Boltzmann transport, 2 runs (8 atoms, 6 bands): 9 s (90 irreducible k-points) and 9 s (208 irreducible k-points) on 4 vCPUs (AMD EPYC).", "Together these used 16 vCPU-minutes."]}}